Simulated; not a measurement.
{"film": "amorphous In–Ga oxide (In:Ga = 3:1)", "defect": "one H in an oxygen vacancy", "method": "Plane-wave PAW DFT in VASP 6.6.1, with the potentials In_d, Ga_d_GW, Zn, O and H, at 450 eV, in a periodic amorphous cell of about 72 metal atoms, made self-consistent at the one k-point (¼, ¼, ¼). Each run begins with a rough one in PBEsol, which in a charged cell gives a BRMIX warning, as it starts from neutral atoms. Every run is a single point at a structure that r²SCAN relaxed in our DFT code, in a cell that a learned potential had quenched. A defect's structure is a minimum from a search about one site. It needn't be the lowest there, nor its charge the stable one. The cell has one defect for about 100 O, and a uniform background cancels any charge. Its O are matched to the perfect film's by the least movement, which also names any vacant site, and a distance from the defect is from the nearest of that site and its H. r²SCAN and LAK are meta-GGAs, and HSE06 is a screened hybrid. A quadrupole coupling, as NMR sees it, is C_Q = eQV_zz/h, where V_zz is the largest principal value in size of the electric field gradient at the nucleus, with the atoms at rest and no spin. η is that tensor's asymmetry, from 0 to 1, and near 1 the sign of C_Q means little. Q is 2.85783 for ²H, −25.58 for ¹⁷O, 772 for ¹¹⁵In, 107 for ⁷¹Ga and 122 for ⁶⁷Zn, in mb (Pyykkö, Mol. Phys. 116, 1328, 2018), the last good to 8%. The cores are frozen, so their polarisation is left out. The atoms described are any H, any hydroxyl's O, the nearest metal to any H on metal and, where electrons are trapped, the nearby metal or pair of metals whose spheres gain most s electrons in r²SCAN. Beside an H, those must also match the metals that hold the electrons in our DFT code. If that leaves no O or no metal, the most changed one is added, which is that within 4 Å whose 1s level the defect moves most, up or down. In, Ga and Zn count as bonded to O within 2.65, 2.35 and 2.5 Å, and to H within 2.45, 2.2 and 2.25, and H to O within 1.3.", "film's_making": "The film is modelled by 8 cubic, periodic and stoichiometric cells of 180 atoms, with no surface and no hydrogen of their own. A learned potential cooled each from a melt, at 10 K/ps from 1,900 to 700 K, at no pressure. r²SCAN relaxed the cells to zero pressure, though a cube keeps a shear stress of about 1 GPa, and aged them: it put a vacancy (neutral, and +2) or a proton at each O, or a hydride beside each metal atom, relaxed, undid that and relaxed again, and kept any form that was over 0.04 eV lower with no O–O or metal–metal bond. A wider search can still find lower ones. A sputtered or ALD film isn't made so, and its structure may differ.", "known_errors": "Against PySCF's r²SCAN with all electrons in 11 small molecules, the gradients at In, Ga and Zn were on average 10 to 12% too small with the usual potentials, and 2 to 4% with semicore ones, which free the next s and p shells. With either they were about 4% too small at O, and 3% too large at H. In four cells of amorphous InGaZnO₄, semicore potentials raised In's by 10%, Ga's by 9% and Zn's by 4%. No value here is corrected for that. In five defects' cells with the usual potentials, a cutoff of 600 eV or four k-points moved an element's in r²SCAN by under 1% on average. No larger cell was tried, and no second code has repeated a film.", "lab_check": "Against seven measured couplings of Zn, Ga and O in crystalline oxides and hydroxides, r²SCAN's median miss was 20%, which misses our bar of 15%, LAK's 20% and HSE06's 18%. r²SCAN's were 20 to 26% too small at three Ga, 43% at the one Zn, and up to 17% too large at three O. With semicore potentials, which we tried afterwards, its median miss was 18%. We found none at In or H, or in a film.", "series": "Quadrupole couplings: single H atoms in oxygen vacancies in amorphous In–Ga oxide (In:Ga = 3:1)", "cell": {"name": "cell 5, site 89", "atoms_with_no_defect": "In54 Ga18 O108", "side_Å": 13.21, "film's_density_g/cm³": 6.51}, "charge": "−1", "hydrogen_is": "H on metal", "metals_about_the_vacant_site_in_the_perfect_film": "In4", "atoms_within_4_Å_of_the_defect_or_described_below,_by_their_numbers_in_this_cell,_xyz_in_Å": "the vacant site: -0.02 -0.13 -0.27; H 179: 0.00 0.00 0.00; In 2: -0.94 -1.39 1.03; In 6: 0.97 1.34 1.14; In 10: 1.34 -1.23 -1.73; In 35: -1.82 1.10 -1.11; O 85: 0.31 -2.60 -0.51; O 135: -0.86 2.43 0.33; O 96: -2.60 0.08 0.80; O 168: -0.49 0.72 2.67; O 111: 2.12 2.26 -0.35; O 148: 0.53 -2.10 2.30; O 99: -2.62 -0.49 -2.16; O 79: 2.86 -1.65 -0.16; O 136: 2.63 0.21 2.03; O 143: -0.89 1.84 -2.87; In 18: -2.12 1.81 1.97; O 139: 0.13 -1.09 -3.57; O 153: -2.23 -2.79 0.12; In 23: 3.06 0.99 -1.78; In 34: 1.89 -3.31 0.88", "about_this_form": ["In r²SCAN this form's highest filled level lies over the conduction edge or within 0.3 eV of it, so in a larger cell the band may take its electrons.", "Its H is bonded as at charge +1, and metals nearby trap the two further electrons. Except in Ga-rich films with no In, such forms nearly always lie over their site's form at +1 in HSE06, even with the Fermi level at the conduction edge."], "nuclei": [{"nucleus": "²H of atom 179", "is": "an H on metal", "neighbours_(and_how_many_O_each_metal_has)": "In at 1.97 Å (4 O), In at 2.01 Å (5 O), In at 2.40 Å (5 O); nearest O at 2.60 and 2.66 Å", "C_Q_MHz": {"r²SCAN": 0.025, "LAK": 0.027, "HSE06": 0.026}, "η": {"r²SCAN": 0.6, "LAK": 0.59, "HSE06": 0.65}}, {"nucleus": "¹⁷O of atom 79", "is": "the most changed O within 4 Å", "neighbours_(and_how_many_O_each_metal_has)": "Ga at 1.86 Å (5 O), In at 2.19 Å (6 O), In at 2.23 Å (4 O), In at 2.24 Å (6 O)", "from_the_defect_Å": 3.26, "in_the_perfect_film": "Ga at 2.10 Å (6 O), In at 2.12 Å (5 O), In at 2.19 Å (5 O), In at 2.28 Å (6 O)", "moved_from_there_Å": 1.04, "in_the_perfect_film_in_r²SCAN": {"C_Q_MHz": -3.24, "η": 0.99}, "C_Q_MHz": {"r²SCAN": -2.58, "LAK": 2.52, "HSE06": 2.78}, "η": {"r²SCAN": 0.95, "LAK": 0.98, "HSE06": 0.96}}, {"nucleus": "¹¹⁵In of atom 2", "is": "the nearest metal to an H on metal", "neighbours": "O at 2.07, 2.11, 2.22 and 2.32 Å; H at 1.97 Å; nearest metal In at 3.33 Å", "from_the_defect_Å": 1.97, "in_the_perfect_film": "O at 2.10, 2.14, 2.21, 2.22, 2.35 and 2.46 Å; nearest metal In at 3.27 Å", "moved_from_there_Å": 0.35, "in_the_perfect_film_in_r²SCAN": {"C_Q_MHz": 198, "η": 0.95}, "C_Q_MHz": {"r²SCAN": 235, "LAK": 233, "HSE06": 249}, "η": {"r²SCAN": 0.82, "LAK": 0.82, "HSE06": 0.82}}, {"nucleus": "¹¹⁵In of atom 10", "is": "a metal with a share of the trapped electrons", "neighbours": "O at 2.11, 2.21, 2.23 and 2.24 Å; nearest metal In at 2.81 Å", "from_the_defect_Å": 2.28, "in_the_perfect_film": "O at 2.02, 2.08, 2.12, 2.15 and 2.27 Å; nearest metal In at 3.29 Å", "moved_from_there_Å": 0.4, "s_electrons_gained_in_r²SCAN": 0.14, "in_the_perfect_film_in_r²SCAN": {"C_Q_MHz": -147, "η": 0.11}, "C_Q_MHz": {"r²SCAN": -304, "LAK": -322, "HSE06": -326}, "η": {"r²SCAN": 0.91, "LAK": 0.85, "HSE06": 0.87}}, {"nucleus": "¹¹⁵In of atom 23", "is": "a metal with a share of the trapped electrons", "neighbours": "O at 2.13, 2.18, 2.21 and 2.23 Å; nearest metal In at 2.81 Å", "from_the_defect_Å": 3.61, "in_the_perfect_film": "O at 2.08, 2.12, 2.15, 2.17 and 2.19 Å; nearest metal Ga at 3.23 Å", "moved_from_there_Å": 0.35, "s_electrons_gained_in_r²SCAN": 0.1, "in_the_perfect_film_in_r²SCAN": {"C_Q_MHz": 214, "η": 0.6}, "C_Q_MHz": {"r²SCAN": 105, "LAK": 115, "HSE06": 115}, "η": {"r²SCAN": 0.91, "LAK": 0.91, "HSE06": 0.89}}], "other_atoms_within_4_Å": {"columns": "the atom (and its neighbours), its distance from the defect in Å, C_Q in MHz in the perfect film in r²SCAN, the same here in r²SCAN, LAK and HSE06, and η here in r²SCAN", "rows": ["In 6 (5 O and 1 H, was 6 O) 2.01 115 -126 -125 -137 0.83", "In 35 (5 O and 1 H, was 6 O) 2.34 -114 197 197 209 0.85", "O 85 (In4, was In3) 2.50 4.71 -1.94 -1.89 -1.96 0.76", "O 135 (In3Ga) 2.60 1.76 2.03 1.93 2.05 0.88", "O 96 (In4) 2.72 2.04 -2.25 -2.16 -2.33 0.94", "O 168 (In3, was In4) 2.81 2.12 3.04 2.85 3.22 0.27", "O 111 (In3) 3.12 4.00 4.52 4.25 4.75 0.38", "O 148 (In4) 3.16 -3.04 -3.49 -3.30 -3.67 0.31", "O 99 (In4) 3.24 -1.51 -2.24 -2.04 -2.36 0.81", "O 136 (In3Ga) 3.33 -1.56 -1.79 -1.69 -1.88 0.83", "O 143 (In4) 3.38 -1.51 -1.58 -1.55 -1.60 0.56", "In 18 (5 O) 3.42 -250 299 297 315 0.57", "O 139 (In4) 3.45 3.20 2.70 2.57 2.91 0.46", "O 153 (In4) 3.48 -2.29 -2.41 -2.35 -2.45 0.25", "In 34 (6 O) 3.88 284 -212 -211 -224 0.99"]}, "run_times": ["r²SCAN ground state, with core levels and field gradients, in VASP, 2 runs (180 atoms): 562 to 752 s each on 16 vCPUs (AMD EPYC).", "LAK ground state, with core levels and field gradients, in VASP (180 atoms): 703 s on 16 vCPUs (Intel Xeon).", "HSE06 ground state, with core levels and field gradients, in VASP (180 atoms): 4,020 s on 16 vCPUs (AMD EPYC)."]}